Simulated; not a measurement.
{"property": "migration barrier of a dopant or an impurity", "host": "HfZrO4", "host_structure": "ordered ferroelectric", "guest": "B", "defect": "interstitial B", "charge": 3, "unpaired_electrons": 0, "choice_of_charge": "A rough first look in r²SCAN tried the charges +3, +1 and −1. This one was taken as the lowest of those over part of the gap. It needn't be the stable one at a given Fermi level.", "definition": "The highest point of the lowest path that was found on which the guest can travel without end in at least one direction, counted from the defect's lowest form (a form is a relaxed local minimum), at a fixed charge and spin. As for diffusion in equilibrium, the path needn't pass through that form, though a guest that starts there has to get out of it first. The guest may take a host atom's site while that atom stays beside it (within 3.3 Å for the lowest form, unless the path has a lower one, and about 4.7 Å on the way, or 0.3 Å more in the larger cell). It leaves out the energy to form the defect, and any trapping at others.", "method": "Plane-wave PAW DFT in our DFT code, on the host's r²SCAN lattice, with the supercell fixed and all atoms free. Forms were relaxed from many starts and joined by climbing-image elastic bands, in r²SCAN at 420 eV, in 96 sites with one mean-value k-point. The search then went on from its low forms and hops in 240 sites with the Γ point. In all it took 180 relaxations and 172 bands in r²SCAN. r²SCAN's barrier is from single points on the deciding structures, at 520 eV with one mean-value k-point. HSE06's adds to each of those the change from r²SCAN to HSE06 in the 96-site cell, where both relaxed the forms and the bands. HSE06 had no search of its own. The barrier has no spin polarisation. Single points at 420 eV, with the searches' k-points, then tested the lowest form and the highest saddle against r²SCAN's triplet and, if that lay under 2.5 eV above, against a start with opposite spins. Warnings about magnetism can come from those. A charged cell has a uniform background, and no correction, which would nearly cancel in a barrier. There is no zero-point, thermal, spin–orbit or added dispersion term.", "known_errors": "Against measured barriers of interstitials, r²SCAN missed 13 in covalent semiconductors, mostly silicon, by 0.11 eV on average (at worst 0.75 too low); 5 of H, Li and He in TiO₂, SnO₂ and In₂O₃ by 0.42 eV on average (at worst 1.15 too low); and 10 loosely measured ones, most in nitrides, by 0.43 eV on average (at worst 1.15 too low). HSE06 did about as well. None was of a halogen or in HfO₂, ZrO₂ or Al₂O₃, and a measured barrier can include trapping or be along a harder direction. The search can miss a lower form or path. A second one, with other random starts and twice the effort, moved 3 of 97 barriers by over 0.1 eV. VASP, on the same structures, came within 0.02 eV of 18 r²SCAN barriers of closed-shell defects in hosts with a gap, on average, and 0.11 at worst.", "migration_barrier_eV": {"r2SCAN": 0.84, "HSE06": 0.81}, "r2SCAN_barrier_is_for_travel": "along [1 0 0]", "directions": {"about": "These are r²SCAN's as relaxed, and those by extent count from form A. Directions and planes are in the conventional cell, and stand for their equivalents, which together may span more dimensions than one path does. All but the lowest had a lighter search, and so are upper bounds.", "r2SCAN_barriers_by_extent_of_travel_eV": {"along [1 0 0]": 0.84, "within the (0 1 0) plane": 1.36, "in all three dimensions": 2.67}}, "path": {"about": "Structures and energies here are r²SCAN's as relaxed, before the final single points, and energies count from form A. A letter stands for all of a form's copies by symmetry, and a hop may be taken either way. Up to five of the lowest forms are listed, with those on the path. Other atoms than those named may lie well off their sites.", "forms": {"A": {"r2SCAN_energy_eV": 0.0, "is": "B between the sites. Nearest to the guest are 3 O at 1.36 to 1.38 Å."}, "B": {"r2SCAN_energy_eV": 0.03, "is": "B between the sites. Nearest to the guest are 4 O at 1.44 to 1.49 Å."}, "C": {"r2SCAN_energy_eV": 0.07, "is": "B between the sites. Nearest to the guest are 3 O at 1.36 to 1.38 Å."}, "D": {"r2SCAN_energy_eV": 0.16, "is": "B between the sites. Nearest to the guest are 4 O at 1.44 to 1.51 Å."}, "E": {"r2SCAN_energy_eV": 0.19, "is": "B between the sites. Nearest to the guest are 4 O at 1.42 to 1.52 Å."}, "F": {"r2SCAN_energy_eV": 0.21, "is": "B between the sites. Nearest to the guest are 4 O at 1.46 to 1.50 Å."}, "G": {"r2SCAN_energy_eV": 0.25, "is": "B between the sites. Nearest to the guest are 4 O at 1.42 to 1.52 Å."}, "H": {"r2SCAN_energy_eV": 0.38, "is": "B between the sites. Nearest to the guest are 4 O at 1.47 to 1.50 Å."}}, "hops": [{"hop": 1, "between": ["G", "A"], "largest_moves": "O by 0.7 Å and B by 0.5 Å", "r2SCAN_energies_along_it_eV": [0.25, 0.41, 0.29, 0.07, 0.0]}, {"hop": 2, "between": ["G", "H"], "largest_moves": "B by 1.3 Å", "r2SCAN_energies_along_it_eV": [0.25, 0.72, 0.84, 0.58, 0.38], "is_the_highest": true}, {"hop": 3, "between": ["D", "H"], "largest_moves": "B by 1.0 Å", "r2SCAN_energies_along_it_eV": [0.16, 0.5, 0.76, 0.53, 0.38]}, {"hop": 4, "between": ["D", "C"], "largest_moves": "O by 0.8 Å and B by 0.6 Å", "r2SCAN_energies_along_it_eV": [0.16, 0.47, 0.3, 0.12, 0.07]}, {"hop": 5, "between": ["E", "C"], "largest_moves": "O by 0.6 Å and B by 0.5 Å", "r2SCAN_energies_along_it_eV": [0.19, 0.27, 0.38, 0.18, 0.07]}, {"hop": 6, "between": ["F", "E"], "largest_moves": "B by 1.3 Å", "r2SCAN_energies_along_it_eV": [0.21, 0.69, 0.67, 0.42, 0.19]}, {"hop": 7, "between": ["F", "B"], "largest_moves": "B by 1.0 Å", "r2SCAN_energies_along_it_eV": [0.21, 0.57, 0.46, 0.12, 0.03]}, {"hop": 8, "between": ["B", "A"], "largest_moves": "O by 0.7 Å and B by 0.5 Å", "r2SCAN_energies_along_it_eV": [0.03, 0.07, 0.34, 0.11, 0.0]}], "a_sequence_of_hops_that_repeats": [1, 2, 3, 4, 5, 6, 7, 8], "at_the_highest_saddle": "Nearest to the guest are 3 O at 1.38 to 1.40 Å."}, "r2SCAN_as_relaxed_by_sites_in_the_supercell_eV": {"96": 0.87, "240": 0.84, "96, for the larger cell's form and saddle": 0.87}, "structures": {"about": "The cells are the host's r²SCAN ones. The atoms are those within 4.5 Å of the guest, in Å from it, as r²SCAN relaxed them. The saddle needn't lie beside the lowest form.", "space_group": "Pc (7)", "conventional_cell_ang": [[5.079, 0.0, 0.0], [0.0, 5.051, 0.0], [-0.016, 0.0, 5.266]], "supercell_ang": [[10.173, -10.103, -5.266], [-10.173, -10.103, 5.266], [-5.046, -10.103, -10.531]], "lowest_form": ["B 0.00 0.00 0.00", "O 0.09 0.39 -1.30", "O 0.20 0.92 0.99", "O -0.44 -1.26 0.35", "Zr -2.08 -0.70 -1.14", "Hf 0.92 -0.74 2.25", "Hf 0.90 2.32 -0.71", "O 2.02 -1.61 0.64", "O -2.45 1.05 -0.14", "O 2.61 1.12 -0.15", "O -0.57 -1.92 -2.21", "Hf 0.82 -3.04 -0.68", "Zr -1.85 2.10 1.67", "O -0.48 3.38 0.42", "O 2.01 -1.97 -2.03", "Hf 0.79 -0.69 -3.34", "O -3.05 -1.64 0.55", "O -2.47 0.35 2.47", "Zr 3.33 -0.60 -0.98", "O 2.64 0.36 2.55", "O -0.49 -2.03 3.05", "O 0.06 0.39 3.72", "O 2.52 0.40 -2.74", "O -2.51 0.33 -2.82", "O -0.44 3.04 -2.24", "Zr -1.82 -3.04 1.68", "O 0.04 -3.87 1.07", "O 2.05 3.48 0.58", "O 0.06 1.03 -4.10", "Zr 3.34 2.07 1.65", "O -0.50 3.01 3.01", "O 2.11 3.14 -2.06", "O -3.16 -2.10 -2.14", "O 2.08 -2.01 3.32"], "highest_saddle": ["B 0.00 0.00 0.00", "O 1.03 0.80 0.46", "O 0.33 -1.35 -0.12", "O -0.99 0.65 -0.75", "O -1.34 0.14 1.65", "Zr -0.85 -1.04 -2.02", "Zr -0.85 2.06 1.05", "O 1.09 0.12 -2.31", "Hf 1.93 -0.97 1.41", "O -2.08 -1.87 -0.26", "Hf 1.77 1.87 -1.47", "O 1.11 0.12 3.01", "O 0.48 3.17 -0.32", "O 0.54 -2.28 2.32", "Zr -0.82 -3.23 0.90", "O 2.96 -1.92 -0.14", "Hf -3.31 -0.87 1.19", "O 0.51 2.85 2.32", "O 3.52 0.81 -0.87", "Zr -0.75 -0.86 3.54", "O 0.50 -2.30 -2.93", "O -2.10 3.13 -0.20", "O -1.51 0.10 -3.54", "O -2.04 -2.18 2.43", "O -3.92 0.85 0.30", "O 3.65 0.11 1.77", "Hf 1.92 -3.36 -1.47", "O 0.52 2.81 -3.00", "Hf -3.43 1.90 -1.46", "O 1.05 -4.08 0.29", "O -2.11 -2.36 -2.94", "O -2.08 2.86 2.52", "O 3.00 3.19 -0.18", "O -2.03 2.75 -2.77"]}, "warnings_in_any_run_including_those_set_aside": {"cutoff_below_recommended": "The cutoff of 420 eV is below the recommended 500 eV.", "lost_moment": "An atom or the cell lost its initial magnetic moment.", "changed_spin": "The magnetic moment of an atom or the cell changed by 0.1 Bohr magnetons between two SCF runs.", "neb_end_point": "The last end point is at least 0.176 eV higher than another geometry on the same side of the energy maximum, so the barrier from this end point is underestimated."}, "run_times": ["a first look at one charge, with several r²SCAN relaxations side by side, in our DFT code (97 atoms): 535 s on 16 vCPUs (AMD EPYC).", "a stretch of the search, which is many r²SCAN relaxations and elastic bands, in our DFT code, 5 runs (97 to 241 atoms): 1,252 to 6,308 s each on 16 vCPUs (AMD EPYC).", "r²SCAN single point, in our DFT code, 2 runs (97 atoms): 36 to 37 s each on 16 vCPUs (AMD EPYC).", "r²SCAN single point, at the higher cutoff and on the finer mesh, in our DFT code, 6 runs (241 atoms): 96 to 130 s each on 16 vCPUs (AMD EPYC).", "relaxations in r²SCAN and then in HSE06, in our DFT code, 3 runs (97 atoms): 124 to 153 s each on 16 vCPUs (AMD EPYC).", "elastic bands in r²SCAN and then in HSE06, with their ends' relaxations, in our DFT code, 3 runs (97 atoms): 369 to 512 s each on 16 vCPUs (AMD EPYC).", "HSE06 single point, in our DFT code (97 atoms): 91 s on 16 vCPUs (AMD EPYC).", "r²SCAN single points that test a closed shell against spin-polarised states, in our DFT code, 3 runs (97 to 241 atoms): 73 to 157 s each on 16 vCPUs (AMD EPYC)."]}